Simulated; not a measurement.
{"formula": "YNb2Ga2", "space_group": "I4/mmm", "property": "plasma frequency and Fermi velocity", "method": {"name": "r²SCAN", "program": "The DFT code and BoltzTraP2 26.3.1", "known_error": "In our tests on 28 metals, its plasma frequencies missed the measured ones by 13% in the median and were mostly too high, most of all in the magnets Fe and FeSn, at 1.7 and 2.6 times the measured."}, "notes": ["BoltzTraP2 interpolated the bands from 1391 irreducible k-points. The sums over the Fermi surface are at 300 K, without spin–orbit coupling. The plasma frequency is Drude's, unscreened. All electrons are taken to have one mean free path λ, which isn't calculated. Correlations that make electrons heavier are left out."], "values": {"plasma_frequency_eV": 4.9, "rms_fermi_velocity_1e5_m_per_s": 4.12, "resistivity_times_mean_free_path_1e-16_ohm_m2": 9.69, "lowest_plasma_frequency_eV": 4.29, "highest_plasma_frequency_eV": 5.17, "resistivity_times_mean_free_path_along_best_axis_1e-16_ohm_m2": 8.69, "resistivity_times_mean_free_path_along_worst_axis_1e-16_ohm_m2": 12.6}, "structure": {"cell": {"a": 3.97, "c": 12.453}, "sites": [["Y", "2a", 0, 0, 0], ["Nb", "4d", 0, 0.5, 0.25], ["Ga", "4e", 0, 0, 0.4015]], "relaxed_in": "r²SCAN", "starting_structure": "a calculated one from the Alexandria database"}, "ground_state": {"method": "r²SCAN", "program": "dft", "energy_above_hull_meV_per_atom": 85, "magnetic_order": "none"}, "notes_on_the_results": {"notes": ["The plasma frequency is 5.17 eV in the ab plane and 4.29 along c, with a root mean square of 4.90. On their own k-mesh, these sums have 1.06 states per eV and atom at the Fermi level.", "The resistivity times λ is 8.69 × 10⁻¹⁶ Ω m² in the ab plane and 12.6 along c, with a harmonic mean of 9.69."]}, "run_times": {"this_property": ["r²SCAN single point with band energies, 5 runs (5 atoms, 512 k-points): from 9 s (bands at 87 k-points) to 20 s (bands at 320 k-points) on 4 vCPUs (AMD EPYC), summing to 76 s.", "r²SCAN single point with band energies, 2 runs (5 atoms, 512 k-points): 9 s (bands at 525 k-points) and 12 s (bands at 1,391 k-points) on 16 vCPUs (AMD EPYC).", "BoltzTraP2, band interpolation and Boltzmann transport, 4 runs (5 atoms, 4 bands): from 7 s (87 irreducible k-points) to 22 s (1,391 irreducible k-points) on 4 vCPUs (AMD EPYC), summing to 46 s.", "Together these used 14 vCPU-minutes."]}}